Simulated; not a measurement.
{"formula": "Y2Si2O7", "space_group": "P2_1/c", "property": "point defect", "of": {"defect": "Zr on Y's site"}, "method": {"name": "r²SCAN supercell at one k-point, searched from several starting structures in PBEsol, corrected for its size, and set against HSE06's band edges", "program": "VASP 6.6.1, with our DFT code for the band edges and the permittivity, and pydefect 0.10.1 for the correction", "known_error": "Twenty donors' levels were 0.15 eV from measured ones on average, but the seven deeper than 0.1 eV were 0.4 off and the worst 1.4; formation energies were 0.5 eV off for Schottky and Frenkel pairs, nearly all in halides, and a like calculation of neutral oxygen vacancies was 0.8 eV off."}, "notes": ["Charges from +1 to −1 were calculated, in a supercell of 88 atoms whose images lie 10.4 Å apart. There, at one mean-value k-point, away from Γ, VASP relaxed ten defect structures with PBEsol, and then, with r²SCAN, the best at each charge that the defect held. A relaxation stops, often at its first step in the second functional, once it is predicted to gain under 4 meV more in the first or 8 meV in the second, and that gain is counted. One that runs out of steps may have up to 50 meV left. The size correction (after Kumagai and Oba) uses a static permittivity of 8.5 to 10.3 by axis.", "Where Zr has a partly filled d or f shell, its levels are less sure, since r²SCAN misplaces such a shell.", "The remaining notes are on the crystal's structure and ground state.", "The gap in r²SCAN is typically 20 to 30% too narrow, by our tests."], "caution": "Some of these results are doubtful; see the notes after them.", "values": {"host_band_gap_eV": 6.73, "stable_charges": [1, 0, -1], "transition_levels": [{"charges": "+1/0", "above_valence_band_eV": 5.31, "below_conduction_band_eV": 1.42}, {"charges": "0/-1", "above_valence_band_eV": 6.48, "below_conduction_band_eV": 0.24}], "formation_energy_with_fermi_level_at_valence_band_top_eV": {"+1": -3.72, "0": 1.59, "-1": 8.08}, "formation_energy_with_fermi_level_in_mid_gap_eV": -0.35, "growth_for_these_energies": {"favours_the_defect": "most", "chemical_potentials_from_elements_at_0_K_eV": {"Zr": -1.94, "Y": -3.01}, "in_equilibrium_with": ["solid ZrSi from the Materials Project", "solid ZrSiO₄ from the Materials Project"]}, "unpaired_electrons": {"+1": 0, "0": 1, "-1": 2}, "capture_of_a_carrier": {"charge_before": 0, "captures": "hole", "zero_phonon_line_eV": 5.31, "relaxation_energy_eV": 1.07, "mean_phonon_energy_meV": 79, "huang_rhys_factor": 13.5, "classical_barrier_to_nonradiative_capture_eV": 4.19, "emission_peak_if_radiative_eV": 4.24, "emission_width_at_300_K_eV": 0.72}}, "structure": {"cell": {"a": 4.701, "b": 10.852, "c": 5.595, "beta": 96.09}, "sites": [["Y", "4e", 0.388, 0.1507, 0.5927], ["Si", "4e", 0.1405, 0.6118, 0.3566], ["O", "2a", 0, 0, 0], ["O", "4e", 0.1178, 0.2019, 0.2512], ["O", "4e", 0.2946, 0.5513, 0.135], ["O", "4e", 0.3771, 0.6823, 0.5399]], "relaxed_in": "r²SCAN", "starting_structure": "a calculated one from the Materials Project"}, "ground_state": {"method": "r²SCAN", "program": "our DFT code", "energy_above_hull_meV_per_atom": 0, "magnetic_order": "none"}, "notes_on_the_results": {"notes": ["Aligned by the mean electrostatic potential, HSE06's valence-band top lies 0.81 eV below r²SCAN's, and its conduction-band bottom 0.30 eV above r²SCAN's, whose gap is 5.61 eV with the supercell's settings. Unless it is said below, a deep level stays put while those edges move, so its depth changes by that edge's shift.", "At a charge of +1, it has 6 O at 2.10 to 2.17 Å, where Y had 6 O at 2.25 to 2.33 Å. At a charge of 0, with one unpaired electron and 91% of the atoms' spin on one Zr, it has 6 O at 2.17 to 2.24 Å, where Y had 6 O at 2.25 to 2.33 Å. At a charge of −1, with two unpaired electrons and 85% of the atoms' spin on one Zr, it has 6 O at 2.26 to 2.34 Å, where Y had 6 O at 2.25 to 2.33 Å.", "At a charge of 0 the defect can capture a hole from the valence-band top, which frees 5.31 eV. The atoms then move, by 1.7 amu^½ Å in mass-weighted distance, and give 1.07 eV to phonons, so the emission peaks at 4.24 eV. Of that relaxation, 0.40 eV is the correction for the cell's size, mostly for the ions' polarisation beyond it. The motion and its forces are only those within the cell. By the forces that set off that motion, the phonons' mean energy is 79 meV, and so the Huang–Rhys factor is 14. That makes the band 0.69 eV wide at half its height in the cold, and 0.72 eV at 300 K. The two states' parabolas cross 4.2 eV up, which is the classical barrier to capture without light. Any error in HSE06's gap passes into these energies. Stiff modes rule the phonons' mean energy, so the Huang–Rhys factor is a lower bound. The hole is taken from its band's edge, though by this method it first traps itself in this crystal, by 0.80 eV, which would lower the zero-phonon line by as much. In our tests in GaN, this method's emission peaks were 0.15 to 0.9 eV too low.", "O₂ is taken as no richer than at 1000 K and 1 bar, and all else is at 0 K. With the Fermi level less than 3.72 eV above the valence-band top its energy is below zero, so it would form until it had pushed the Fermi level back.", "The level (0/−1) lies inside r²SCAN's own conduction band, and would leave the gap if it moved with that edge to HSE06's. Each charge's spin was chosen in PBEsol, at a k-point that splits degenerate levels, so a higher one may be the true one. Only the nearest neighbours are listed, so longer bonds may be left out. HSE06 often makes so wide a gap too narrow, by a few tenths of an eV or, in the widest, by over 2 eV, so levels may lie further from one edge or both than is given, and one just inside the true gap may be missed. The edges' error also passes into the formation energies of charged states, and of those with a shallow or localised carrier.", "Another form of this crystal is 1 meV per atom lower, so this one may be unstable to a distortion that this supercell can't hold."]}, "run_times": {"this_property": ["Our DFT code, r²SCAN single point (22 atoms, 40 k-points): 12 s on 4 vCPUs (Intel Xeon 6975P-C).", "Our DFT code, HSE06 single point with band energies (22 atoms, 20 k-points, bands at 3 k-points): 71 s on 16 vCPUs (AMD EPYC).", "Our DFT code, r²SCAN single point with band energies (22 atoms, 72 k-points, bands at 4 k-points): 15 s on 4 vCPUs (AMD EPYC).", "Our DFT code, r²SCAN DFPT Γ-point phonons, permittivity and Born charges with their ground state (22 atoms, 40 k-points, further k-points of its own for the field's response): 2.4 min on 4 vCPUs (Intel Xeon 6975P-C).", "pydefect, finite-size charge corrections, 11 runs: 2 to 4 s each on 4 vCPUs (AMD EPYC), summing to 31 s.", "Its runs, timed or not, include those on the perfect crystal, and any on an element, but not those behind its hull of competing phases."]}}